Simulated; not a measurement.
{"material": "amorphous Ti₅₇Te₄₃ oxide", "nominal_atomic_percent": {"O": 66.67, "Te": 14.33, "Ti": 19.0}, "how_its_cells_were_made": "The learned potential PET-MAD-S 1.6 cooled 6 melts of about 100 atoms (starting temperature 2800 to 3400 K) at 62 to 75 K/ps, with its pressure corrected to DFT's, to 45% of their starting temperature, and then to 300 K in a few ps. VASP, in r²SCAN+rVV10 without spin, then relaxed each glass's atoms and volume at 0 K. Springs kept the hot anions from pairing. So fast a quench leaves more disorder than a real glass has, and the composition may really crystallise or unmix.", "cell": "Number 2 of 6. One cell's values scatter about the glass's.", "atoms_in_the_cell": {"O": 66, "Te": 14, "Ti": 19}, "structure": {"method": "A learned potential's quench, last relaxed in r²SCAN+rVV10 by our DFT code.", "cubic_cell_side_angstrom": 10.928, "positions_angstrom": {"O": [[0.1, 2.89, 7.7], [4.08, 3.84, 7.99], [10.8, 10.58, 0.99], [4.75, 1.48, 9.44], [7.36, 7.05, 4.67], [3.28, 10.07, 6.75], [3.01, 10.45, 9.86], [7.49, 4.6, 0.5], [1.29, 1.6, 10.36], [10.73, 10.64, 9.1], [5.97, 10.47, 7.38], [2.83, 2.62, 1.29], [2.93, 6.53, 9.94], [9.01, 2.52, 5.29], [0.57, 5.75, 7.62], [2.35, 8.23, 5.4], [3.15, 3.93, 3.55], [2.06, 3.18, 5.83], [0.12, 2.6, 1.78], [4.21, 1.58, 6.61], [6.86, 4.9, 6.63], [1.92, 8.06, 8.06], [5.63, 3.05, 4.52], [0.7, 9.77, 3.79], [8.31, 2.48, 2.07], [7.77, 4.42, 3.91], [4.04, 8.56, 0.6], [0.16, 9.43, 6.6], [10.72, 6.42, 10.88], [7.1, 1.32, 4.48], [9.53, 0.45, 3.27], [1.89, 7.67, 2.11], [8.67, 0.99, 10.58], [3.0, 10.88, 4.41], [5.95, 10.02, 10.1], [6.9, 7.32, 7.68], [1.34, 8.84, 10.73], [8.21, 7.01, 0.17], [2.35, 10.68, 1.76], [5.55, 3.91, 2.18], [10.7, 7.12, 5.74], [4.34, 6.34, 6.93], [6.03, 1.97, 0.75], [8.88, 5.26, 8.93], [9.74, 5.04, 1.79], [10.35, 3.8, 10.45], [5.21, 5.73, 4.47], [5.96, 8.41, 2.68], [4.3, 4.25, 10.87], [7.6, 9.75, 4.74], [1.76, 4.1, 9.56], [2.32, 5.7, 5.4], [5.65, 5.91, 9.39], [4.5, 1.23, 2.83], [4.43, 8.47, 8.6], [10.36, 8.03, 1.83], [6.8, 2.21, 6.99], [1.76, 4.95, 1.26], [5.13, 8.42, 5.82], [0.41, 5.85, 3.55], [8.38, 9.53, 1.07], [7.0, 0.3, 2.21], [8.19, 9.57, 8.84], [4.23, 6.18, 2.0], [6.55, 3.55, 9.13], [0.96, 0.79, 6.05]], "Te": [[9.52, 8.34, 0.07], [3.72, 4.29, 5.34], [8.78, 0.56, 4.99], [1.75, 1.95, 7.25], [4.77, 10.85, 5.83], [9.71, 3.44, 2.88], [6.45, 5.44, 3.0], [0.45, 5.36, 5.4], [8.96, 0.36, 8.85], [2.6, 1.22, 2.97], [4.6, 0.18, 10.8], [3.92, 8.0, 2.39], [7.7, 8.46, 3.41], [0.06, 7.8, 7.57]], "Ti": [[8.62, 0.41, 1.53], [1.15, 3.15, 0.3], [0.86, 9.36, 2.1], [7.2, 3.16, 5.47], [9.08, 5.28, 10.87], [6.09, 3.57, 0.01], [3.49, 8.01, 6.81], [5.3, 2.46, 8.02], [1.07, 10.73, 10.47], [7.12, 5.39, 8.37], [4.0, 5.21, 9.29], [6.18, 1.95, 2.79], [3.46, 4.34, 1.76], [0.52, 6.29, 1.76], [6.19, 9.08, 8.49], [0.17, 4.35, 8.82], [6.0, 6.83, 6.06], [1.59, 9.9, 5.44], [2.94, 8.32, 9.93]]}}, "density": {"method": "The volume that VASP's r²SCAN+rVV10 gave after the learned potential's quench.", "known_error": "It was 4% from the measured density (root mean square) in 45 oxide glasses and dense films.", "g_per_cm3": 4.77}, "thermal_conductivity": {"method": "Calculated by the harmonic theory of Allen and Feldman, in r²SCAN+rVV10 without spin, by our plane-wave PAW DFT code. That relaxed the cell's atoms again at its volume, to 0.003 eV/Å, and found its force constants by perturbation theory, at 500 eV and Γ. They were interpolated to 4×4×4 wavevectors, with the long-ranged forces of the Born charges. A mode's diffusivity sums its couplings to the others by the heat flux, and we gave that sum's delta function a Gaussian's standard deviation of 1.1 meV, which is four spacings of the lower half of the modes. The modes have Bose–Einstein statistics, and the structure is frozen at every temperature. Anharmonicity, the long free paths of sound waves, any electrons' heat and a film's interfaces are left out.", "known_error": "It usually reads low, and it failed its check on films. For about 55 bulk oxide glasses at room temperature, it gave a median 0.8 of the measured value, and 0.65 to 1.1 for eight in ten. About a quarter of those were measured as diffusivities, which we multiplied by our own heat capacities. For 19 oxide and nitride films the median was 0.8 too, but that range was 0.5 to 1.6, and it predicted the changes between one laboratory's films no better than assuming none. In–Zn and In–Ga–Zn oxides read 0.45 to 0.75, and no oxide of Hf or Zr could be checked. Other temperatures are nearly unchecked, and the cold values can be much lower still, as Si₃N₄'s was at 100 K.", "cautions": ["Some of these results are doubtful; see the notes after them."], "at_300_k_w_per_m_k": 0.735, "along_x_y_and_z_at_300_k_w_per_m_k": [0.629, 0.809, 0.766], "by_temperature_w_per_m_k": {"100 K": 0.351, "150 K": 0.494, "200 K": 0.6, "250 K": 0.678, "300 K": 0.735, "400 K": 0.808, "500 K": 0.849, "600 K": 0.874}, "notes_on_the_results": {"cautions": ["In this cell, some interpolated modes away from Γ are imaginary, and are left out."]}}, "dielectric_response": {"method": "Perturbation theory in r²SCAN+rVV10 by our DFT code, on a shifted 2×2×2 mesh, with the ions' part from the harmonic modes at Γ. One soft mode can dominate that part in a cell.", "known_error": "These weren't themselves checked against measurements. In 356 oxide cells both constants were a median 2% above those of a method in VASP, whose static constant erred by about 25% against measured oxides. That one was 1.6 to 1.8 times too high for five of nine films with much La or Zr, and only 0.4 to 0.6 of the four highest measured constants, those of Nb₂O₅, SrTa₂O₆, LaLuO₃ and a bismuth borate.", "electronic_dielectric_constant": 5.11, "static_dielectric_constant": 27.1, "mean_born_charges_e": {"O": -2.47, "Te": 4.56, "Ti": 5.23}}, "run_times": ["r²SCAN+rVV10 relaxation, perturbation theory with a field and Allen–Feldman sums in our DFT code (99 atoms): 645 s on 16 vCPUs (AMD EPYC)."]}